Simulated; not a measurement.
{"property": "binding energies and charge levels of a defect pair", "host": "germanium", "formula": "Ge", "space_group": "Fd-3m", "defect": "Ga on a site of Ge next to P on a site of Ge", "symbol": "Ga_Ge–P_Ge", "method": "The defects' values and the gaps are calculated by DFT, and not measured. The main ones are the hybrid HSE06's, with r²SCAN's beside them where those were obtained. The program is the DFT code, a plane-wave PAW code, at 420 eV, with one mean-value k-point in each supercell. In every functional the cell is held at r²SCAN's lattice, and the host's sites and the distances between them are r²SCAN's. At each charge r²SCAN relaxed many starts in the small cell (sites, bonds made or broken, spins and random moves), and the best of those in the main cell. HSE06 then relaxed the best few at the charges that might be stable, with further starts where a carrier might settle on one atom. In the main cell the lowest states' energies add r²SCAN's change from that k-point to a 2×2×2 mesh. Charged cells have Kumagai and Oba's correction (Phys. Rev. B 89, 195205), by our own code, with the static permittivity. Band edges are the perfect crystal's in the same functional, a hybrid's from a coarse mesh plus r²SCAN's change to a fine one, and they aren't shifted to the measured gap. As a check of the size, r²SCAN's lowest structures were relaxed again in the large cell. There is no spin–orbit coupling, dispersion term or vibrational energy. Each run's spin is collinear and fixed. Open shells with no net spin were tried only on dangling bonds in a covalent crystal, or where some moments had turned over by themselves. Holes on separate anions were mostly tried only with parallel spins, so their net spin is undecided.", "known_error": "Against 60 measured levels of pairs, most of them in Si and none a deep one in an oxide, this method's HSE06 missed by 0.09 eV on average and by at most 0.42, so close levels or spins may be in the wrong order, and 14 of the 60 came out metastable or at or beyond a band's edge. Against 18 measured binding energies HSE06 missed by 0.21 eV on average and by at most 0.74, nearly always binding too strongly. Other functionals' values weren't checked against measurements. Levels in wide-gap oxides and nitrides are probably less sure, since they move with the share of exact exchange. The large cell moved about 95% of r²SCAN's levels and bindings by 0.09 eV or less, though it tends to move a layered host's further. Searching 61 defects again, with three times the random moves, found a lower state in HSE06 for 5 of them, by 0.2 to 0.5 eV, and at 7 of 183 stable charges.", "definitions": "The two parts are nearest neighbours of their kinds of site, and an interstitial lies beside its partner or on an atom beside it. A binding energy is the separate parts' energy less the pair's, so it's positive where they attract. At a fixed charge the parts share it in the cheapest way that their counted states allow, which may leave a hole (h⁺) or an electron (e⁻) to the crystal. At a given Fermi level each has its own stable charge, and electrons come and go at that level. A neutral defect is the lowest of its neutral state and its charged ones with their carriers given to the crystal, at the band's edge or self-trapped. Each charge has the lowest sites, shape and spin that were found for it, so a level may join states on unlike sites. Levels are thermodynamic. Stable charges, structures and unlabelled values are HSE06's. A level at or just beyond an edge is of a localised state, and may lie inside the real gap, above all where HSE06's is too narrow. Another functional's values are for the same charges, from its own valence band, and may lie outside its own gap. They're left out where no such state was obtained in it, or its lowest isn't counted. A state isn't counted if a carrier has over 30% of its weight spread on the far half of the atoms, so shallow, hydrogen-like levels are missing, and such a donor or acceptor shows as charged across the gap. Nor is one in which the host breaks down at an extreme charge, by joining its anions with more holes than the parts bring or by further atoms leaving their sites, though most that have a milder charge's shape do count, as do most pairs with v_O at +2. Such states weren't searched in full. A state's energy is its cell's less the perfect cell's, with its electrons exchanged at the valence band's top and no reservoir for its atoms. Its nearest atoms are in Å from its middle. An atom's moment is the spin in its share of the cell, which can be a neighbour's dangling bond's. A small v is a vacancy.", "notes_with_values_in_HSE06_unless_they_name_another_method": [], "band_gap_eV": {"HSE06": 0.75, "r2SCAN": 0.35}, "binding_energies": {"at_fixed_charge": [{"reaction": "Ga_Ge(-1) + P_Ge(+1) → Ga_Ge–P_Ge(0)", "binding_eV": {"HSE06": 0.57, "r2SCAN": 0.54, "r2SCAN_in_the_large_cell": 0.54}}], "by_fermi_level_in_HSE06": [{"fermi_level": "the valence band's top", "reaction": "Ga_Ge(-1) + P_Ge(+1) → Ga_Ge–P_Ge(0)", "binding_eV": {"HSE06": 0.57}}, {"fermi_level": "mid-gap", "reaction": "Ga_Ge(-1) + P_Ge(+1) → Ga_Ge–P_Ge(0)", "binding_eV": {"HSE06": 0.57}}, {"fermi_level": "the conduction band's bottom", "reaction": "Ga_Ge(-1) + P_Ge(+1) → Ga_Ge–P_Ge(0)", "binding_eV": {"HSE06": 0.57}}], "between_neutral_defects_in_HSE06": {"binding_eV": {"HSE06": 1.31}, "with_their_carriers_in_the_crystal": ["Ga_Ge(-1)", "P_Ge(+1)"]}, "further_apart_in_r2SCAN": {"charge": 0, "about": "Some pairings beyond nearest neighbours, on the nearest pair's kinds of site, each relaxed once at its spin, with no search. A negative energy means that it's bound more strongly.", "pairings": [{"sites_apart_Å": 4.01, "energy_above_the_nearest_pair_eV": {"r2SCAN": 0.3}}, {"sites_apart_Å": 4.71, "energy_above_the_nearest_pair_eV": {"r2SCAN": 0.37}}, {"sites_apart_Å": 5.68, "energy_above_the_nearest_pair_eV": {"r2SCAN": 0.39}}]}}, "stable_charges_in_HSE06": [0], "charge_transition_levels": [], "parts_alone": {"Ga_Ge": {"stable_charges_in_HSE06": [-1], "charge_transition_levels": []}, "P_Ge": {"stable_charges_in_HSE06": [1], "charge_transition_levels": []}}, "states": [{"method": "HSE06, with r²SCAN's change to the finer mesh in its energy", "charge": 0, "stable_for_fermi_levels_eV": [0.0, 0.75], "net_spin_μB": 0, "structure": "One Ga lies on a 4-fold site of Ge, with 1 P at 2.43 Å and 3 Ge at 2.44 to 2.45 Å. One P lies on a 4-fold site of Ge, with 3 Ge at 2.40 to 2.41 Å and 1 Ga at 2.43 Å. Those two atoms are 2.43 Å apart.", "energy_eV": {"HSE06": 4051.864}, "of_which_Kumagai_Oba_correction_eV": 0, "nearest_atoms": ["Ga 0.70 -0.70 0.70", "P -0.70 0.70 -0.70", "Ge -2.09 -0.70 -2.08", "Ge -2.09 2.09 0.70", "Ge 0.70 2.09 -2.08", "Ge 2.12 -2.13 -0.69", "Ge 2.12 0.69 2.13", "Ge -0.69 -2.13 2.13"]}], "search": {"charges_tried": [-2, -1, 0, 1, 2], "r2SCAN_relaxations_in_the_small_cell": 183, "r2SCAN_relaxations_in_the_main_cell": 13, "HSE06_relaxations": 1}, "host_crystal": {"lattice": "relaxed in r²SCAN", "primitive_cell_Å": ["0.0000 2.8377 -2.8377", "-2.8373 -2.8377 0.0000", "0.0000 2.8377 2.8377"], "atoms_Å": ["Ge -2.1280 0.7094 -2.1283", "Ge -0.7093 2.1283 2.1283"], "static_permittivity_in_r2SCAN_xx_yy_zz": [17.6, 17.6, 17.6], "supercells": {"small": {"atoms": 64, "nearest_image_Å": 11.3}, "main": {"atoms": 216, "nearest_image_Å": 17.0, "matrix": [[3, 6, 3], [3, 0, 3], [3, 0, -3]], "k_point": [0.23, -0.23, -0.25]}, "large": {"atoms": 440, "nearest_image_Å": 23.7}}}, "run_times": ["search of many r²SCAN relaxations, four at a time, in the small cell, 9 runs (64 atoms): 474 to 2,868 s each on 16 vCPUs (AMD EPYC).", "r²SCAN relaxation, in the main cell: 79 s on 32 vCPUs (AMD EPYC).", "r²SCAN relaxation, in the main cell, 16 runs: 6 to 14 s each on one H100.", "HSE06 band edges, in the primitive cell (2 atoms): 10 s on 32 vCPUs (AMD EPYC).", "r²SCAN band edges, in the primitive cell, 2 runs (2 atoms): 6 to 20 s each on 32 vCPUs (AMD EPYC).", "HSE06 relaxation, in the main cell, 2 runs: 16 to 19 s each on one H100.", "r²SCAN single point, in the main cell on 2×2×2 k-points: 239 s on 32 vCPUs (AMD EPYC).", "r²SCAN single point, in the main cell on 2×2×2 k-points, 9 runs: 10 to 22 s each on one H100.", "r²SCAN single point, in the main cell: 5 s on one H100.", "r²SCAN relaxation, in the large cell, 2 runs: 14 to 16 s each on one H100."]}